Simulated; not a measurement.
{"formula": "V3Zn2N", "space_group": "P4_132", "property": "orbital make-up of the electronic states", "method": {"name": "r²SCAN, with Löwdin's projections of the states", "program": "our DFT code", "known_error": "In our tests on 61 crystals, our DFT code and VASP agreed within 0.05 eV on a centre and 1 point on a share nine times in ten, but another choice of orbitals often changes a share by 10 to 60% of itself, and typically moves a centre by 0.1 eV, or by 0.3 for an early metal's d and 0.7 for a metal's p."}, "notes": ["Our DFT code projects the states on free atoms' orbitals, made orthogonal by Löwdin's method, and our own script averages over energy, so counts and shares are approximate.", "A shell's centre is the mean energy of the middle 80% of its filled states, over all its element's atoms, and its marks are the means around their 10% and 90% points. Its count includes its share of the bonds, so a formally empty shell has one too.", "What a shell has below the lowest energy that is counted, as in the 2s bands of N, O and F, is left out, so its count can be short.", "In our tests against measurement (in arXiv:1505.05245 and arXiv:2007.11150), r²SCAN put the d states of Zn and Cd 1.6 to 3.2 eV too high.", "Energies are from the Fermi level, and states are counted down to −12 eV, or −17 for Zn 3d. A shell may have gaps between its marks, so its centre is a mean and needn't be a level. Weight in a distant band can pull a mark far out, and the centre too.", "Densities of states are of both spins, and are converged to about 5%, except beside narrow peaks and in dips. Those at the Fermi level are averaged over about 0.1 eV, so beside a steep edge they take in its tail.", "The rest of the states lies in shells that aren't named, such as most elements' outer s, or in no orbital, as between the atoms. Most metals' empty p shells aren't projected on, so their neighbours' counts and shares take in part of that weight."], "structure": {"cell": {"a": 6.521}, "sites": [["V", "12d", 0.125, 0.2122, 0.4622], ["Zn", "8c", 0.0731, 0.0731, 0.0731], ["N", "4a", 0.375, 0.375, 0.375]], "relaxed_in": "r²SCAN", "starting_structure": "a calculated one from the Materials Project"}, "values": {"filled_shells": {"V 3d": {"electrons_per_atom": 4.0, "centre_eV": -2.03, "lower_mark_eV": -5.9, "upper_mark_eV": -0.6}, "Zn 3d": {"electrons_per_atom": 9.9, "centre_eV": -7.64, "lower_mark_eV": -8.2, "upper_mark_eV": -6.9}, "N 2p": {"electrons_per_atom": 4.2, "centre_eV": -5.73, "lower_mark_eV": -7.3, "upper_mark_eV": -4.2}}, "states_at_the_fermi_level_per_eV_per_atom": 0.27, "mean_states_per_eV_per_atom_in_ranges_from_the_fermi_level": {"−1.5 to 0 eV": 0.7, "−0.3 to 0 eV": 0.24, "0 to 0.3 eV": 0.45, "0 to 1.5 eV": 0.89}, "shares_at_the_fermi_level_percent": {"V 3d": 90, "N 2p": 2, "Zn 3d": 1, "the rest": 7}, "states_at_the_fermi_level_per_eV_per_atom_of_its_element": {"V 3d": 0.48, "Zn 3d": 0.012, "N 2p": 0.028}}, "ground_state": {"method": "r²SCAN", "program": "our DFT code", "energy_above_hull_meV_per_atom": 0, "magnetic_order": "none"}, "notes_on_the_results": {"notes": ["Within 1.5 eV of the Fermi level the density of states, per eV and atom and averaged over about 0.1 eV, is highest (1.57) at +1.30 eV. Within 1.5 eV of the Fermi level it is lowest (0.20) at −0.10 eV."]}, "run_times": {"this_property": ["Our DFT code, r²SCAN single point with density of states (24 atoms, 6×6×6 k-mesh, 10×10×10 k-mesh for the density of states): 44 s on 16 vCPUs (AMD EPYC)."]}}